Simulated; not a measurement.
{"formula": "C7H6N4", "space_group": "P2_1/c", "property": "electric field gradients and quadrupole couplings", "method": {"name": "r²SCAN+rVV10", "program": "dft", "known_error": "In our tests on 74 crystals, 83 quadrupole couplings of various elements lay typically 10% from the measured ones, and within 25% four times in five, though small ones can be far off."}, "notes": ["The gradients are for atoms at rest. Vzz is the tensor's principal value of largest size. A coupling is the size of eQVzz/h, for the isotope's tabulated quadrupole moment Q (Stone, IAEA, INDC(NDS)-0833, 2021). A site's number counts its element's sites in the structure's order.", "Our tests had no ²H, and no ¹⁴N in a molecule. Where water or a CH₃, NH₃ or NH₄ group turns, a measured coupling is an average, and can be far smaller.", "The remaining notes are on the crystal's structure and ground state.", "In a crystal of molecules, the gap in r²SCAN+rVV10 was typically 35 to 45% narrower than by G₀W₀ in our tests."], "structure": {"cell": {"a": 4.091, "b": 10.828, "c": 14.987, "beta": 100.5}, "sites": [["C", "4e", 0.0054, 0.2035, 0.4647], ["C", "4e", 0.0397, 0.6847, 0.3704], ["C", "4e", 0.1149, 0.1241, 0.0669], ["C", "4e", 0.1501, 0.6416, 0.9735], ["C", "4e", 0.1372, 0.1792, 0.9844], ["C", "4e", 0.1712, 0.6982, 0.8916], ["C", "4e", 0.4328, 0.6768, 0.7534], ["H", "4e", 0.0263, 0.1582, 0.4014], ["H", "4e", 0.058, 0.6405, 0.3067], ["H", "4e", 0.2212, 0.0335, 0.0835], ["H", "4e", 0.2575, 0.5512, 0.9892], ["H", "4e", 0.2587, 0.1315, 0.9358], ["H", "4e", 0.401, 0.7295, 0.2287], ["N", "4e", 0.3347, 0.6356, 0.829], ["N", "4e", 0.4246, 0.5161, 0.8402], ["N", "4e", 0.419, 0.0859, 0.782], ["N", "4e", 0.4289, 0.512, 0.2263]], "relaxed_in": "r²SCAN+rVV10", "starting_structure": "a measured one from the Crystallography Open Database"}, "values": {"sites": {"C1": {"Vzz_1e21_V_per_m2": 3.1, "asymmetry": 0.11}, "C2": {"Vzz_1e21_V_per_m2": 2.55, "asymmetry": 0.33}, "C3": {"Vzz_1e21_V_per_m2": 3.18, "asymmetry": 0.11}, "C4": {"Vzz_1e21_V_per_m2": 2.69, "asymmetry": 0.32}, "C5": {"Vzz_1e21_V_per_m2": 3.28, "asymmetry": 0.03}, "C6": {"Vzz_1e21_V_per_m2": -3.21, "asymmetry": 0.65}, "C7": {"Vzz_1e21_V_per_m2": -2.71, "asymmetry": 0.21}, "H1": {"Vzz_1e21_V_per_m2": 2.84, "asymmetry": 0.06, "isotope": "2H", "quadrupole_coupling_size_MHz": 0.197, "highest_NQR_line_MHz": 0.15}, "H2": {"Vzz_1e21_V_per_m2": 2.82, "asymmetry": 0.09, "isotope": "2H", "quadrupole_coupling_size_MHz": 0.195, "highest_NQR_line_MHz": 0.151}, "H3": {"Vzz_1e21_V_per_m2": 2.84, "asymmetry": 0.06, "isotope": "2H", "quadrupole_coupling_size_MHz": 0.197, "highest_NQR_line_MHz": 0.15}, "H4": {"Vzz_1e21_V_per_m2": 2.9, "asymmetry": 0.06, "isotope": "2H", "quadrupole_coupling_size_MHz": 0.2, "highest_NQR_line_MHz": 0.153}, "H5": {"Vzz_1e21_V_per_m2": 2.77, "asymmetry": 0.06, "isotope": "2H", "quadrupole_coupling_size_MHz": 0.191, "highest_NQR_line_MHz": 0.146}, "H6": {"Vzz_1e21_V_per_m2": 2.72, "asymmetry": 0.08, "isotope": "2H", "quadrupole_coupling_size_MHz": 0.188, "highest_NQR_line_MHz": 0.145}, "N1": {"Vzz_1e21_V_per_m2": -4.85, "asymmetry": 0.68, "Vzz_axis": "at 89° to its shortest bond (to C)", "isotope": "14N", "quadrupole_coupling_size_MHz": 2.4, "highest_NQR_line_MHz": 2.2}, "N2": {"Vzz_1e21_V_per_m2": -8.99, "asymmetry": 0.73, "Vzz_axis": "at 44° to its shortest bond (to N)", "isotope": "14N", "quadrupole_coupling_size_MHz": 4.44, "highest_NQR_line_MHz": 4.14}, "N3": {"Vzz_1e21_V_per_m2": -9.26, "asymmetry": 0.35, "Vzz_axis": "at 41° to its shortest bond (to C)", "isotope": "14N", "quadrupole_coupling_size_MHz": 4.57, "highest_NQR_line_MHz": 3.83}, "N4": {"Vzz_1e21_V_per_m2": -9.31, "asymmetry": 0.4, "Vzz_axis": "at 55° to its shortest bond (to N)", "isotope": "14N", "quadrupole_coupling_size_MHz": 4.6, "highest_NQR_line_MHz": 3.92}}}, "ground_state": {"method": "r²SCAN+rVV10", "program": "dft", "energy_above_hull_meV_per_atom": 297, "magnetic_order": "none"}, "notes_on_the_results": {"notes": ["By Löwdin's projections, N2's p orbital along the axis of Vzz holds 1.47 electrons, and the two across it 1.06 each on average; N3's p orbital along the axis of Vzz holds 1.55 electrons, and the two across it 1.10 each on average; N4's p orbital along the axis of Vzz holds 1.48 electrons, and the two across it 1.06 each on average. These counts move charge from anions to cations, so they compare only between sites with like neighbours, and to about 0.03 electron. In our tests such counts followed large changes of a gradient, but not always those of about 10%.", "The remaining notes are on the crystal's structure and ground state.", "Its volume ends 8% smaller than in the measured structure from which it began. The calculation leaves out thermal and zero-point expansion."]}, "run_times": {"this_property": ["r²SCAN+rVV10 single point with electric field gradients (68 atoms, 64 k-points): 36 s on 16 vCPUs (Intel Xeon).", "r²SCAN+rVV10 single point (68 atoms, 64 k-points): 25 s on 16 vCPUs (AMD EPYC).", "Together these used 16 vCPU-minutes."]}}